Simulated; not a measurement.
{"formula": "Na2Zn(OH)4", "space_group": "P2_1/c", "property": "band gap under pressure", "method": {"name": "r²SCAN, from cells of slightly less and more volume with the shape and atoms relaxed, at 0 K", "program": "dft", "known_error": "In our tests of r²SCAN on nine mostly stiff crystals without moments, the gap's dE/d ln V was on average 1.0 eV from the measured one and its dE/dP 7 meV per GPa, though a soft crystal's error per GPa can be many times that."}, "notes": ["The remaining notes are on the crystal's structure and ground state.", "The gap in r²SCAN is typically 20 to 30% too narrow, by our tests."], "caution": "The crystal's structure or ground state is in some doubt; see the notes after the results.", "structure": {"cell": {"a": 7.775, "b": 6.411, "c": 10.917, "beta": 129.75}, "sites": [["Na", "4e", 0.0084, 0.0607, 0.2825], ["Na", "4e", 0.4852, 0.75, 0.9932], ["Zn", "4e", 0.1845, 0.246, 0.6319], ["O", "4e", 0.1291, 0.7338, 0.9456], ["O", "4e", 0.182, 0.174, 0.9603], ["O", "4e", 0.3283, 0.0228, 0.2895], ["O", "4e", 0.3259, -0.0076, 0.7593], ["H", "4e", 0.2092, 0.6724, 0.0503], ["H", "4e", 0.1827, 0.0233, 0.973], ["H", "4e", 0.2673, 0.602, 0.7253], ["H", "4e", 0.4526, 0.5283, 0.2628]], "relaxed_in": "r²SCAN", "starting_structure": "a measured one from the Crystallography Open Database"}, "values": {"gap_slope_with_pressure_meV_per_GPa": 79.7, "gap_slope_with_log_volume_eV": -2.75, "least_direct_gap_slope_with_log_volume_eV": -2.76, "hydrostatic_bulk_modulus_GPa": 34.5}, "ground_state": {"method": "r²SCAN", "program": "dft", "energy_above_hull_meV_per_atom": 0, "band_gap_eV": 3.95, "magnetic_order": "none"}, "notes_on_the_results": {"notes": ["With 2% less and more volume (steps of 0.02 in ln V), and the shape and atoms relaxed, the pressure changes by +0.75 and −0.63 GPa, which is a bulk modulus of 34.5 GPa. Each 1% of volume changes a by 0.35%, b by 0.38% and c by 0.34%, and the angles too.", "The r²SCAN gap changes by +56 meV when squeezed and by −55 meV when stretched, so dE/d ln V is −2.75 eV and dE/dP is 79.7 meV per GPa.", "The gap stays direct, so the least direct gap has nearly the same slope.", "The remaining notes are on the crystal's structure and ground state.", "Its volume ends 5% smaller than in the measured structure from which it began, which is beyond the usual error."]}, "run_times": {"this_property": ["r²SCAN relaxation in a fixed cell, 9 runs (44 atoms, 90 k-points): from 16 s (2 steps) to 43 s (5 steps) on 16 vCPUs (AMD EPYC), summing to 4.4 min.", "r²SCAN single point with band energies, 3 runs (44 atoms, 24 k-points, bands at 35 k-points): 12 to 13 s each on 16 vCPUs (AMD EPYC), summing to 37 s.", "Together these used 80 vCPU-minutes."]}}